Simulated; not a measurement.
{"material": "amorphous As₁₅Sb₆S₆₂Se₁₇", "family": "infrared chalcogenide glasses", "design": {"base": "S", "second": "Sb", "second_percent": 6, "third": "Se", "third_percent": 17, "fourth": "As", "fourth_percent": 15}, "nominal_atomic_percent": {"As": 15.0, "S": 62.0, "Sb": 6.0, "Se": 17.0}, "method": "One cell of this glass, which learned potentials quenched from the melt and DFT then relaxed. One cell's values scatter about the glass's. The melts were cooled under a load, which was chosen to bring six trial glasses near their measured densities. So fast a quench leaves more disorder than a real glass has, and the composition may really crystallise or unmix. The cells were relaxed in r²SCAN+rVV10 at one k-point, without spin, first by VASP and then more tightly by our DFT code, which moved this cell's atoms by up to 0.37 Å. The density, the neighbours, the spectrum and HSE06's levels are our DFT code's, of the cells as it left them. The moduli, the formation energy and any dielectric constant are VASP's, of the cells as VASP had left them. A cell counts as relaxed if no force is over 0.15 eV/Å. A learned potential proposes how the ions follow a strain or a field, and directions in which it slides are pinned. That can leave one cell's modulus a fifth too high. The moduli are Voigt's averages, an upper bound. Neighbours are counted within 0.4 Å of the sum of their covalent radii but not across four-membered rings, and their means are over the atoms. The mean bond length averages each kind of bond's median. The formation energy is from the elements' crystals and molecules, whose runs had their own cutoff and k-meshes, with no correction. The electrons' responses are plain r²SCAN's. The spectrum is our DFT code's, of independent electrons on a 2×2×2 mesh, with the empty bands raised by HSE06's shift. Tauc's line is fitted where α is 100,000 to 400,000 per cm. The index is at 1550 nm, from that spectrum alone. The index leaves out the defects' absorption, below the Tauc gap or under 0.25 eV in r²SCAN. From that cut up to the foot of the range of Tauc's fit, or to 0.2 eV above the cut if that is higher, ε₂ is capped by a curve of Tauc's form, (1 − cut/E)², which is scaled to meet the spectrum there, so that ε₂ falls to zero with no step. That shape is a choice. The cut, and the share of ε₂ that the cap keeps, are the whole glass's. A nearly gapless cell's index can be a fifth from the others'. In plain r²SCAN this cell's gap is 0.28 eV at Γ, but 0.08 eV on the spectrum's mesh, so a gap at Γ overstates its band gap.", "check_against_measurements": {"summary": "Against measurements on chalcogenide films and glasses, this method's mean error, and its root-mean-square error in a change, were: density 3% low and 4% (32 cases, and 1 with no value); Young's modulus 14% low and 20% (32 cases); index 7% high and 11% (18 cases); dielectric constant κ 4% high and 24% (8 cases, and 2 with no value); Tauc gap 22% low and 29% (27 cases). Over amorphous materials of all sorts, they were 1% high and 2% for 50 bond lengths, and 1% high and 13% for 53 coordination numbers. Between like materials the Tauc gap did no better than predicting no change. There were too few cases to judge dielectric constant κ. No formation energy or thermal conductivity was compared. The check didn't have the cap on the spectrum, or our DFT code's relaxation, spectra and levels, so the errors with those are untested.", "properties": {"density": {"bar": "met", "least_change_taken_as_resolved": "10%"}, "Young's modulus": {"bar": "missed, with an error in a change of 20%, against a bar of 13% and 44% for predicting no change", "least_change_taken_as_resolved": "22%"}, "refractive index": {"bar": "missed, with an error in a change of 11%, against a bar of 3.5% and 22% for predicting no change", "least_change_taken_as_resolved": "13%"}, "mean bond length": {"bar": "missed, with an error in a change of 2.7% among films, against a bar of 2% and 22% for predicting no change", "least_change_taken_as_resolved": "4%"}, "mean coordination number": {"bar": "missed, with an error in a change of 13% (15% among films), against a bar of 10% and 69% for predicting no change", "least_change_taken_as_resolved": "17%"}}, "failed": {"Tauc gap, between like materials": "an error in a change of 29%, against a bar of 9% and 24% for predicting no change"}}, "atoms_in_the_cell": {"As": 16, "S": 63, "Sb": 6, "Se": 17}, "density_g_per_cm3": 3.082, "youngs_modulus_gpa": null, "mean_coordination": 2.235, "mean_bond_length_angstrom": 2.277, "formation_energy_ev_per_atom": 0.006, "refractive_index": 2.394, "tauc_gap_ev": 1.983, "bulk_modulus_gpa": null, "shear_modulus_gpa": null, "hse06_gap_between_levels_at_gamma_ev": 0.429, "failures": ["It gave no response to a field. As VASP had left it, its gap in r²SCAN is under 0.25 eV, which is too narrow for a finite field."], "structure_from_the_learned_potential": {"cubic_cell_side_angstrom": 13.955, "positions_angstrom": {"As": [[7.561, 2.621, 6.876], [2.643, 2.871, 1.895], [5.401, 5.842, 13.593], [7.164, 10.633, 6.305], [2.689, 8.937, 6.676], [3.551, 13.435, 10.114], [2.174, 4.422, 9.782], [12.738, 10.638, 11.316], [5.202, 1.099, 3.855], [0.652, 4.252, 5.004], [1.21, 1.593, 12.481], [4.34, 11.866, 7.384], [0.974, 6.384, 7.564], [5.473, 5.389, 5.856], [7.629, 9.137, 3.003], [0.449, 11.379, 7.353]], "S": [[9.699, 9.289, 12.444], [8.265, 3.373, 12.182], [13.417, 13.046, 6.136], [9.849, 3.967, 13.386], [9.017, 1.611, 3.713], [12.508, 6.578, 3.827], [9.239, 7.103, 0.873], [6.912, 7.153, 12.444], [11.803, 5.509, 6.914], [6.691, 4.376, 0.891], [4.131, 1.697, 10.226], [6.419, 6.739, 10.43], [5.261, 2.448, 6.896], [2.77, 9.338, 1.882], [1.609, 11.262, 10.67], [7.435, 12.913, 6.006], [12.116, 10.167, 5.212], [13.316, 9.116, 0.667], [8.343, 13.851, 13.315], [8.735, 9.971, 4.842], [1.989, 6.007, 5.533], [13.935, 7.172, 0.616], [12.819, 9.724, 7.087], [2.835, 13.479, 7.948], [2.724, 6.501, 9.057], [10.508, 7.553, 13.358], [7.895, 2.556, 9.107], [3.028, 7.562, 12.504], [12.359, 13.923, 0.844], [6.793, 13.253, 12.182], [0.879, 0.988, 10.301], [0.378, 12.041, 2.402], [12.344, 12.266, 9.741], [6.883, 2.794, 13.592], [0.524, 4.243, 8.24], [11.481, 6.559, 8.62], [10.696, 1.741, 4.845], [3.585, 3.124, 4.029], [2.111, 2.507, 5.275], [7.893, 7.608, 9.402], [11.836, 1.486, 13.681], [6.449, 11.267, 12.639], [8.586, 10.493, 8.107], [10.547, 0.624, 8.168], [10.152, 2.444, 0.705], [4.577, 4.232, 7.624], [4.893, 0.855, 1.689], [7.989, 10.774, 1.498], [1.35, 1.103, 2.114], [7.352, 9.691, 9.496], [6.987, 12.919, 4.012], [5.661, 7.555, 6.542], [0.11, 3.637, 12.502], [9.542, 4.833, 3.782], [10.947, 2.545, 7.99], [5.329, 7.193, 1.361], [10.01, 12.977, 12.406], [1.12, 5.216, 11.678], [3.712, 9.903, 8.398], [1.871, 10.743, 5.61], [9.714, 8.329, 2.505], [4.449, 8.569, 5.226], [4.083, 9.311, 12.427]], "Sb": [[2.611, 7.067, 1.009], [0.462, 9.687, 2.808], [10.433, 6.677, 5.125], [11.6, 4.72, 2.434], [2.845, 13.073, 2.071], [2.094, 10.647, 13.051]], "Se": [[8.851, 13.487, 2.926], [5.656, 12.502, 9.305], [7.702, 5.011, 6.735], [10.158, 5.278, 9.896], [11.434, 3.34, 10.065], [8.471, 0.489, 9.232], [12.375, 2.407, 3.562], [3.53, 2.303, 12.247], [0.885, 4.455, 2.584], [12.772, 0.191, 10.794], [0.481, 9.401, 10.164], [11.101, 12.057, 0.06], [3.215, 12.911, 13.266], [5.941, 11.334, 0.815], [11.43, 12.228, 5.547], [3.689, 13.487, 4.716], [10.868, 9.226, 10.607]]}}, "structure_relaxed_by_dft": {"cubic_cell_side_angstrom": 14.179, "positions_angstrom": {"As": [[7.684, 3.069, 7.179], [2.804, 3.054, 1.949], [5.538, 5.826, 13.384], [7.383, 10.758, 6.336], [2.535, 9.077, 6.847], [3.603, 13.753, 10.184], [1.951, 4.432, 9.786], [12.704, 11.08, 11.449], [5.347, 0.998, 4.035], [0.725, 4.284, 5.061], [1.3, 1.671, 12.554], [4.349, 11.905, 7.628], [0.696, 6.375, 7.56], [5.483, 5.726, 5.982], [8.108, 9.336, 3.014], [0.402, 11.654, 7.398]], "S": [[9.788, 9.343, 12.444], [8.813, 3.169, 12.343], [13.558, 13.112, 5.996], [9.914, 3.904, 13.86], [9.099, 1.747, 3.99], [12.783, 6.517, 3.922], [9.728, 7.285, 0.894], [7.375, 6.799, 12.468], [11.619, 5.127, 6.975], [6.54, 4.155, 0.417], [4.103, 1.81, 10.177], [6.646, 6.794, 10.458], [5.407, 2.815, 6.909], [2.874, 9.14, 1.952], [1.604, 11.578, 11.184], [7.525, 13.063, 6.155], [12.487, 10.014, 5.43], [13.843, 9.275, 0.256], [8.698, 13.858, 13.45], [9.056, 10.181, 4.931], [1.988, 6.055, 5.649], [14.175, 7.29, 0.491], [13.027, 9.96, 7.411], [2.953, 13.701, 8.022], [2.306, 6.601, 9.172], [10.837, 7.787, 13.499], [7.605, 3.379, 9.413], [2.806, 7.908, 12.545], [12.748, 0.045, 1.066], [7.345, 13.036, 12.216], [0.805, 1.212, 10.368], [0.835, 12.164, 2.222], [12.594, 12.718, 9.818], [6.912, 2.724, 13.223], [0.327, 4.209, 8.192], [11.643, 6.437, 8.553], [10.755, 1.906, 5.167], [3.713, 3.119, 4.108], [2.182, 2.518, 5.29], [8.008, 7.775, 9.415], [12.068, 1.51, 14.139], [6.793, 11.132, 12.934], [8.656, 10.734, 8.254], [9.685, 0.603, 9.572], [10.356, 2.379, 0.972], [4.638, 4.523, 7.728], [5.206, 0.871, 1.83], [8.367, 11.104, 1.654], [1.501, 1.259, 2.058], [7.39, 9.855, 9.565], [7.149, 13.158, 4.146], [5.616, 7.865, 6.763], [0.268, 3.665, 12.874], [9.721, 4.918, 3.668], [10.634, 2.126, 8.719], [5.307, 7.099, 0.993], [10.546, 12.965, 12.914], [0.883, 5.232, 11.653], [3.401, 10.097, 8.649], [1.749, 10.851, 5.693], [10.194, 8.516, 2.559], [4.37, 8.854, 5.471], [4.202, 9.435, 12.567]], "Sb": [[2.679, 7.023, 0.714], [0.559, 9.789, 2.536], [10.657, 6.608, 5.171], [11.887, 4.641, 2.546], [3.093, 13.538, 1.971], [2.408, 10.871, 13.436]], "Se": [[9.005, 13.859, 3.122], [5.629, 12.534, 9.569], [7.812, 5.411, 6.642], [10.376, 5.451, 10.105], [11.52, 3.442, 10.36], [7.418, 1.249, 9.727], [12.492, 2.362, 3.868], [3.656, 2.339, 12.258], [1.059, 4.58, 2.627], [12.954, 0.398, 10.941], [0.38, 9.834, 10.609], [11.435, 12.316, 0.573], [3.632, 13.144, 13.553], [6.329, 11.509, 0.854], [11.682, 12.044, 5.316], [3.745, 13.549, 4.623], [11.017, 9.499, 10.656]]}}, "structure_as_vasp_had_left_it": {"cubic_cell_side_angstrom": 14.163, "positions_angstrom": {"As": [[7.735, 3.093, 7.119], [2.731, 3.013, 1.906], [5.586, 5.947, 13.354], [7.352, 10.806, 6.401], [2.546, 9.043, 6.79], [3.6, 13.7, 10.152], [2.005, 4.401, 9.79], [12.815, 10.975, 11.481], [5.325, 1.014, 3.951], [0.708, 4.271, 5.056], [1.314, 1.639, 12.559], [4.308, 11.9, 7.543], [0.759, 6.359, 7.567], [5.52, 5.724, 5.948], [7.949, 9.325, 3.092], [0.38, 11.59, 7.395]], "S": [[9.872, 9.474, 12.642], [8.802, 3.26, 12.266], [13.544, 13.106, 6.035], [9.885, 3.95, 13.811], [9.142, 1.656, 3.989], [12.713, 6.518, 3.906], [9.585, 7.273, 0.951], [7.447, 6.876, 12.455], [11.698, 5.161, 7.012], [6.52, 4.206, 0.362], [4.107, 1.772, 10.161], [6.785, 6.799, 10.433], [5.461, 2.819, 6.818], [2.921, 9.223, 1.957], [1.648, 11.476, 11.103], [7.481, 13.106, 6.117], [12.425, 10.055, 5.371], [13.853, 9.209, 0.299], [8.553, 13.937, 13.377], [8.976, 10.189, 4.96], [1.993, 6.039, 5.616], [0.076, 7.246, 0.563], [12.969, 9.917, 7.34], [2.89, 13.665, 8.009], [2.401, 6.555, 9.157], [10.808, 7.827, 13.649], [7.632, 3.342, 9.354], [2.793, 7.87, 12.604], [12.42, 14.159, 1.252], [7.179, 13.062, 12.194], [0.816, 1.158, 10.382], [0.764, 12.149, 2.235], [12.608, 12.63, 9.874], [6.885, 2.831, 13.109], [0.387, 4.191, 8.19], [11.706, 6.438, 8.603], [10.797, 1.794, 5.15], [3.674, 3.119, 4.055], [2.175, 2.51, 5.26], [8.141, 7.842, 9.449], [12.056, 1.541, 0.116], [6.755, 11.146, 12.91], [8.659, 10.822, 8.295], [9.747, 0.594, 9.481], [10.239, 2.401, 0.913], [4.655, 4.488, 7.663], [5.141, 0.868, 1.756], [8.29, 11.02, 1.657], [1.439, 1.215, 2.053], [7.439, 9.885, 9.601], [7.137, 13.127, 4.11], [5.621, 7.867, 6.719], [0.301, 3.646, 12.863], [9.679, 4.852, 3.791], [10.693, 2.138, 8.685], [5.4, 7.196, 1.0], [10.418, 13.216, 12.747], [0.927, 5.205, 11.652], [3.436, 10.061, 8.576], [1.736, 10.829, 5.668], [10.011, 8.425, 2.659], [4.386, 8.834, 5.412], [4.216, 9.361, 12.521]], "Sb": [[2.761, 7.043, 0.821], [0.579, 9.773, 2.575], [10.621, 6.599, 5.231], [11.8, 4.623, 2.572], [3.036, 13.479, 1.959], [2.407, 10.787, 13.383]], "Se": [[9.024, 13.764, 3.097], [5.624, 12.516, 9.47], [7.826, 5.467, 6.712], [10.429, 5.429, 10.137], [11.561, 3.413, 10.369], [7.468, 1.208, 9.636], [12.506, 2.346, 3.847], [3.683, 2.281, 12.248], [0.984, 4.536, 2.609], [12.962, 0.33, 10.985], [0.445, 9.725, 10.503], [11.329, 12.278, 0.279], [3.556, 13.103, 13.506], [6.267, 11.488, 0.853], [11.648, 12.095, 5.338], [3.736, 13.558, 4.598], [11.003, 9.492, 10.781]]}}, "notes_on_the_results": {"why_null": "Values of youngs_modulus_gpa, bulk_modulus_gpa and shear_modulus_gpa that aren't known to be sound are left out."}, "run_times": ["melt and quench on a learned NEP in LAMMPS, and an anneal on PET-MAD-S 1.6, 6 runs (98 to 102 atoms): 876 to 1,214 s each on 4 vCPUs (AMD EPYC, Intel Xeon).", "r²SCAN+rVV10 relaxation in our DFT code, 6 runs (98 to 102 atoms): 62 to 552 s each on 8 vCPUs (AMD EPYC, Intel Xeon).", "r²SCAN optical spectrum and HSE06 levels in our DFT code, 6 runs (98 to 102 atoms): 79 to 406 s each on 16 vCPUs (AMD EPYC, Intel Xeon)."]}